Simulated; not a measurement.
{"formula": "MnPd2Zn", "space_group": "I4/mmm", "property": "Bader charges", "method": {"name": "r²SCAN, with Bader's analysis of the density", "program": "our DFT code", "known_error": "In our tests on over 100 crystals, our DFT code's and VASP's mean charges of an element differed by 0.01 e in the median, and by about 0.3 e at most, in perchlorates, where our DFT code's match a calculation with all the electrons."}, "notes": ["A Bader charge is not an oxidation state: in a salt it's usually smaller, and in an alloy it also counts how the atoms share the space.", "Our own script averages the atoms' charges, and gives any maximum of the density on a bond between two like atoms of a non-metal or metalloid to those atoms.", "Electrons between the atoms, as in an electride, count as an atom's unless the density has a maximum there.", "The remaining notes are on the crystal's structure and ground state.", "r²SCAN can give a metal moments that are too large, or that the real one lacks, and can choose the wrong order."], "caution": "The crystal's structure or ground state is in some doubt; see the notes after the results.", "values": {"mean_charges_e": {"Mn": 0.88, "Pd": -0.62, "Zn": 0.36}, "mean_basin_volumes_Å3": {"Mn": 10.9, "Pd": 17.3, "Zn": 11.8}}, "structure": {"cell": {"a": 4.063, "c": 6.955}, "sites": [["Mn", "2a", 0, 0, 0], ["Pd", "4d", 0, 0.5, 0.25], ["Zn", "2b", 0, 0, 0.5]], "relaxed_in": "r²SCAN", "starting_structure": "a calculated one from the Materials Project"}, "ground_state": {"method": "r²SCAN", "program": "our DFT code", "energy_above_hull_meV_per_atom": 4, "magnetic_order": "antiferromagnetic"}, "notes_on_the_results": {"notes": ["The remaining notes are on the crystal's structure and ground state.", "The crystal's relaxation began in space group Fm-3m with 4 atoms in the primitive cell, and didn't keep that symmetry.", "Against the structure on which the magnetic orders were first compared, the lowest one's relaxation strains the crystal by up to 12.5%."]}, "run_times": {"this_property": ["Our DFT code, r²SCAN single point with Bader charges (8 atoms, 2,048 k-points, spin-polarised): 44 s on 16 vCPUs (Intel Xeon)."]}}